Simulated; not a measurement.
{"material": "Fm-3m NdSe(100) on Pnnm Pd₂B(010)", "family": "joints between two conductors", "design": {"substrate": "Pd2B", "film": "NdSe", "fit": 1}, "method": "One abrupt interface between two stoichiometric slabs in vacuum, at 0 K, with the film strained to the substrate. Indices are on the axes of each space group's standard setting. Each crystal was relaxed beforehand in r²SCAN+rVV10 in VASP. The learned potential PET-MAD ranked its faces and endings, and with D3 chose the arrangement, and but for magnetic metals and some other magnets set the film's thinning and inner displacements and each slab's far face, which DFT holds as they are. r²SCAN+rVV10 in our DFT code (PAW, 480 eV, dipole correction) relaxed up to 6 Å on each side of the interface, and the same atoms of each slab alone, for up to three pairs of endings. The values are those of the pair with the highest work of separation less the cost of its two cuts, which is the potential's less what the bare slabs gain in DFT.", "check_against_measurements": {"summary": "The works were compared with published values for 30 pairs. The 6 pairs of solid elements, whose values rest on estimated surface energies, were 0.27 J/m² off (root mean square), but the 24 of a metal on a carbide, nitride or boride, mostly measured as liquid drops and then raised by 28% (the median by which the solid metals' calculated surface energies exceed their liquids' measured surface tensions), were 1.3 J/m² too high on average, and their differences hardly beat predicting none (1.15 against 1.26 J/m²). The work functions of 41 faces, nearly all of elements, were 0.31 eV off, and 0.11 eV too low on average. Works between other compounds, and the distance, are unchecked. About a fifth of the library was added after this comparison: most of its magnets, ordered alloys and semimetals, every crystal of over 24 atoms, and those with Pr, Nd or a noble gas.", "properties": {"work of separation": {"bar": "missed, with an error in a change of 1.18 J/m², against a bar of 0.45 and 1.44 for predicting no change", "least_change_taken_as_resolved": "1.45 J/m²"}, "contact potential": {"bar": "missed, with an error in a change of 0.41 eV, against a bar of 0.30 and 0.82 for predicting no change", "least_change_taken_as_resolved": "0.45 eV"}}}, "warnings": ["The 4f electrons of Nd are held in the core, as for a trivalent atom, by pslibrary's PAW files with an added f projector that was set by agreement with VASP.", "Nothing tests how far the two crystals would react in time, or whether this interface could be grown. Other faces, endings or oxygen contents can give very different values."], "substrate": {"formula": "Pd2B", "space_group": "Pnnm", "lattice_lengths_A": [4.702, 5.133, 3.137], "face": "(010)", "cells_in_the_ending": 1, "outer_planes_before_relaxing": "Pd, B at 0.8 Å, Pd at 1.6 Å, Pd at 2.6 Å", "on_the_relaxed_bare_face": "each element's outermost atom lies at a depth of 0.0 Å for Pd and 0.6 Å for B", "bare_work_function_eV": 4.59}, "film": {"formula": "NdSe", "space_group": "Fm-3m", "lattice_lengths_A": [5.956, 5.956, 5.956], "face": "(100)", "cells_in_the_ending": 1, "outer_planes_before_relaxing": "NdSe, NdSe at 3.0 Å", "on_the_relaxed_bare_face": "each element's outermost atom lies at a depth of 0.0 Å for Se and 0.4 Å for Nd", "note": "The lattice lengths are the unstrained crystal's, and the bare levels the strained film's.", "bare_work_function_eV": 2.52}, "fit": "5 cells of NdSe(100) on 6 of Pd₂B(010), with [031] along [100], in 88.5 Å² and 130 atoms; the film is strained by −0.1% and −0.1% in the plane and +0.2% along its normal", "values": {"work_of_separation_J_per_m2": 1.86, "shortest_distance_across_A": 2.58, "contact_potential_eV": -2.06}, "standard_errors": {}, "definitions": {"work_of_separation_J_per_m2": "The energy to part the interface into two relaxed slabs, with the film still strained.", "shortest_distance_across_A": "The shortest distance between an atom of the substrate and one of the film.", "contact_potential_eV": "The film's work function less the substrate's, on the bare faces that join."}, "search": ["the learned potential PET-MAD, with D3's dispersion, relaxed 32 placings, and has a work of separation of 1.97 J/m² for this one", "Pd₂B ends, before relaxing and in one cell of its face, in Pd, B at 0.8 Å, Pd at 1.6 Å, Pd at 2.6 Å", "NdSe ends, before relaxing and in one cell of its face, in NdSe, NdSe at 3.0 Å", "the potential has no spin, and was given La in place of Nd"], "other_endings": [], "bonding": "shortest distance across 2.58 Å (Se–Pd, the film's atom first); contacts within 1.17 times their covalent radii and 0.7 Å of both atoms' shortest: Se–Pd 2.3 per nm² at 2.58–2.59 Å, Nd–Pd 12.4 per nm² at 2.73–3.40 Å, Nd–B 4.5 per nm² at 2.79–3.28 Å", "structure": {"cell_A": [[0.0, 9.403, 0.0], [-9.41, 0.0, 0.0], [0.0, 0.0, 38.4]], "symbols": "Pd B Pd Pd B Pd Pd B Pd Pd B Pd Pd B Pd Pd B Pd Pd B Pd Pd B Pd Pd B Pd Pd B Pd Pd B Pd Pd B Pd Pd B Pd Pd B Pd Pd B Pd Pd B Pd Pd B Pd Pd B Pd Pd B Pd Pd B Pd Pd B Pd Pd B Pd Pd B Pd Pd B Pd Pd B Pd Pd B Pd Pd B Pd Pd B Pd Pd B Pd Pd B Pd Nd Se Nd Se Nd Se Nd Se Nd Se Nd Se Nd Se Nd Se Nd Se Nd Se Nd Se Nd Se Nd Se Nd Se Nd Se Nd Se Nd Se Nd Se Nd Se Nd Se", "substrate_atoms": 90, "positions_from_the_learned_potential_A": [[-4.71, 3.56, 7.43], [-6.28, 0.02, 8.05], [-4.71, 1.19, 8.81], [-6.27, 3.53, 9.87], [-4.71, 2.34, 10.61], [-6.28, 1.19, 11.42], [-4.71, 3.54, 12.39], [-6.27, 0.0, 13.18], [-4.71, 1.17, 13.95], [-6.29, 3.5, 14.95], [-4.73, 2.35, 15.75], [-6.33, 1.13, 16.45], [-4.64, 3.59, 17.51], [-6.28, 9.22, 18.21], [-4.82, 1.21, 18.74], [-4.71, 8.26, 7.43], [-6.28, 4.72, 8.05], [-4.71, 5.89, 8.81], [-6.27, 8.23, 9.87], [-4.71, 7.04, 10.61], [-6.28, 5.9, 11.42], [-4.71, 8.24, 12.39], [-6.27, 4.7, 13.18], [-4.7, 5.87, 13.94], [-6.26, 8.2, 14.94], [-4.68, 7.07, 15.71], [-6.22, 5.87, 16.44], [-4.66, 8.11, 17.6], [-6.23, 4.65, 18.2], [-4.72, 5.78, 19.2], [-1.57, 3.56, 7.43], [-3.14, 0.02, 8.05], [-1.57, 1.19, 8.81], [-3.14, 3.53, 9.87], [-1.57, 2.34, 10.61], [-3.14, 1.19, 11.42], [-1.57, 3.54, 12.39], [-3.14, 0.0, 13.18], [-1.57, 1.17, 13.95], [-3.15, 3.52, 14.95], [-1.58, 2.35, 15.75], [-3.15, 1.15, 16.43], [-1.61, 3.53, 17.57], [-3.15, 9.4, 18.25], [-1.64, 1.23, 18.94], [-1.57, 8.26, 7.43], [-3.14, 4.72, 8.05], [-1.57, 5.89, 8.81], [-3.14, 8.23, 9.87], [-1.57, 7.04, 10.61], [-3.14, 5.9, 11.42], [-1.57, 8.24, 12.39], [-3.14, 4.7, 13.18], [-1.57, 5.87, 13.95], [-3.12, 8.2, 14.93], [-1.55, 7.06, 15.74], [-3.12, 5.89, 16.49], [-1.55, 8.29, 17.51], [-3.11, 4.8, 18.34], [-1.44, 5.97, 18.85], [-7.84, 3.56, 7.43], [-0.0, 0.02, 8.05], [-7.84, 1.19, 8.81], [-0.0, 3.53, 9.87], [-7.84, 2.34, 10.61], [-0.0, 1.19, 11.42], [-7.84, 3.54, 12.39], [0.0, 0.0, 13.18], [-7.85, 1.17, 13.95], [-0.01, 3.47, 14.93], [-7.86, 2.35, 15.75], [-9.41, 1.2, 16.56], [-7.81, 3.33, 17.67], [-0.01, 0.04, 18.41], [-7.72, 0.92, 19.26], [-7.84, 8.26, 7.43], [-0.0, 4.72, 8.05], [-7.84, 5.89, 8.81], [-0.0, 8.23, 9.87], [-7.84, 7.04, 10.61], [-0.0, 5.9, 11.42], [-7.84, 8.24, 12.39], [0.0, 4.7, 13.18], [-7.84, 5.87, 13.93], [-9.4, 8.23, 14.95], [-7.83, 7.04, 15.72], [-9.4, 5.81, 16.39], [-7.93, 8.23, 17.5], [-9.41, 4.59, 18.24], [-7.83, 5.84, 18.69], [-7.2, 0.47, 30.65], [-0.61, 1.41, 30.97], [-0.61, 1.41, 27.78], [-7.2, 0.47, 27.73], [-7.19, 0.48, 24.74], [-0.62, 1.41, 24.65], [-0.62, 1.4, 21.51], [-7.12, 0.5, 21.74], [-3.44, 2.35, 30.65], [-6.26, 3.29, 30.97], [-6.26, 3.29, 27.78], [-3.44, 2.35, 27.73], [-3.46, 2.34, 24.74], [-6.26, 3.3, 24.65], [-6.3, 3.35, 20.72], [-3.53, 2.34, 21.73], [-5.32, 6.11, 30.65], [-8.14, 7.06, 30.97], [-8.14, 7.05, 27.78], [-5.32, 6.11, 27.73], [-5.32, 6.11, 24.72], [-8.14, 7.07, 24.59], [-8.2, 7.16, 21.0], [-5.36, 6.14, 21.69], [-1.56, 8.0, 30.65], [-4.38, 8.94, 30.97], [-4.38, 8.93, 27.78], [-1.56, 7.99, 27.73], [-1.56, 7.98, 24.77], [-4.38, 8.92, 24.61], [-4.3, 8.88, 20.93], [-1.57, 7.96, 21.79], [-9.08, 4.23, 30.65], [-2.5, 5.18, 30.97], [-2.5, 5.17, 27.78], [-9.08, 4.23, 27.73], [-9.07, 4.24, 24.76], [-2.5, 5.16, 24.6], [-2.46, 5.08, 21.34], [-9.01, 4.23, 21.8]], "relaxed_positions_A": [[-4.71, 3.56, 7.43], [-6.28, 0.02, 8.05], [-4.71, 1.19, 8.81], [-6.27, 3.53, 9.87], [-4.71, 2.34, 10.61], [-6.28, 1.19, 11.42], [-4.71, 3.54, 12.39], [-6.27, 0.0, 13.18], [-4.71, 1.17, 13.95], [-6.3, 3.51, 14.96], [-4.74, 2.36, 15.73], [-6.35, 1.11, 16.42], [-4.62, 3.6, 17.49], [-6.34, 9.24, 18.21], [-4.9, 1.22, 18.7], [-4.71, 8.26, 7.43], [-6.28, 4.72, 8.05], [-4.71, 5.89, 8.81], [-6.27, 8.23, 9.87], [-4.71, 7.04, 10.61], [-6.28, 5.9, 11.42], [-4.71, 8.24, 12.39], [-6.27, 4.7, 13.18], [-4.7, 5.87, 13.95], [-6.26, 8.2, 14.94], [-4.68, 7.05, 15.71], [-6.23, 5.85, 16.43], [-4.74, 8.1, 17.6], [-6.22, 4.65, 18.21], [-4.67, 5.75, 19.19], [-1.57, 3.56, 7.43], [-3.14, 0.02, 8.05], [-1.57, 1.19, 8.81], [-3.14, 3.53, 9.87], [-1.57, 2.34, 10.61], [-3.14, 1.19, 11.42], [-1.57, 3.54, 12.39], [-3.14, 0.0, 13.18], [-1.57, 1.17, 13.97], [-3.14, 3.53, 14.96], [-1.57, 2.34, 15.75], [-3.17, 1.15, 16.43], [-1.58, 3.55, 17.52], [-3.23, 9.4, 18.23], [-1.72, 1.25, 18.89], [-1.57, 8.26, 7.43], [-3.14, 4.72, 8.05], [-1.57, 5.89, 8.81], [-3.14, 8.23, 9.87], [-1.57, 7.04, 10.61], [-3.14, 5.9, 11.42], [-1.57, 8.24, 12.39], [-3.14, 4.7, 13.18], [-1.57, 5.87, 13.98], [-3.13, 8.21, 14.94], [-1.56, 7.08, 15.77], [-3.13, 5.9, 16.55], [-1.6, 8.29, 17.54], [-3.07, 4.76, 18.37], [-1.4, 5.93, 18.84], [-7.84, 3.56, 7.43], [-0.0, 0.02, 8.05], [-7.84, 1.19, 8.81], [-0.0, 3.53, 9.87], [-7.84, 2.34, 10.61], [-0.0, 1.19, 11.42], [-7.84, 3.54, 12.39], [0.0, 0.0, 13.18], [-7.85, 1.17, 13.96], [-0.01, 3.49, 14.95], [-7.87, 2.34, 15.75], [-9.42, 1.19, 16.59], [-7.78, 3.32, 17.67], [-0.08, 0.07, 18.46], [-7.78, 0.94, 19.25], [-7.84, 8.26, 7.43], [-0.0, 4.72, 8.05], [-7.84, 5.89, 8.81], [-0.0, 8.23, 9.87], [-7.84, 7.04, 10.61], [-0.0, 5.9, 11.42], [-7.84, 8.24, 12.39], [0.0, 4.7, 13.18], [-7.84, 5.88, 13.94], [-9.41, 8.24, 14.96], [-7.83, 7.06, 15.72], [-9.39, 5.83, 16.39], [-7.99, 8.24, 17.53], [-9.36, 4.59, 18.22], [-7.81, 5.84, 18.69], [-7.17, 0.46, 30.46], [-0.58, 1.41, 30.78], [-0.58, 1.4, 27.59], [-7.17, 0.46, 27.55], [-7.17, 0.47, 24.63], [-0.59, 1.39, 24.54], [-0.57, 1.34, 21.45], [-7.06, 0.48, 21.7], [-3.41, 2.34, 30.46], [-6.23, 3.29, 30.78], [-6.23, 3.28, 27.59], [-3.41, 2.34, 27.55], [-3.43, 2.32, 24.6], [-6.23, 3.28, 24.52], [-6.25, 3.34, 20.67], [-3.47, 2.31, 21.67], [-5.29, 6.11, 30.46], [-8.11, 7.05, 30.78], [-8.11, 7.04, 27.59], [-5.29, 6.1, 27.55], [-5.29, 6.09, 24.61], [-8.11, 7.04, 24.49], [-8.16, 7.11, 21.09], [-5.31, 6.15, 21.66], [-1.53, 7.99, 30.46], [-4.35, 8.93, 30.78], [-4.35, 8.92, 27.59], [-1.53, 7.99, 27.55], [-1.53, 7.96, 24.64], [-4.35, 8.91, 24.51], [-4.23, 8.87, 20.87], [-1.53, 7.92, 21.73], [-9.05, 4.23, 30.46], [-2.47, 5.17, 30.78], [-2.47, 5.16, 27.59], [-9.05, 4.22, 27.55], [-9.04, 4.22, 24.62], [-2.47, 5.14, 24.51], [-2.45, 5.05, 21.31], [-9.0, 4.18, 21.73]], "largest_force_eV_per_A": 0.054}, "run_times": ["structure search with the learned potential PET-MAD and D3 (130 atoms): 183 s on 16 vCPUs (AMD EPYC).", "r²SCAN+rVV10 relaxation of a slab in our DFT code, 3 runs (40 to 130 atoms): 78 to 479 s each on 16 vCPUs (Intel Xeon).", "r²SCAN+rVV10 single point of a slab in our DFT code, 3 runs (40 to 130 atoms): 80 to 614 s each on 16 vCPUs (Intel Xeon)."]}